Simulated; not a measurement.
{"formula": "MoMnIr2", "space_group": "P4/mmm", "property": "Bader charges", "method": {"name": "r²SCAN, with Bader's analysis of the density", "program": "our DFT code", "known_error": "In our tests on over 100 crystals, our DFT code's and VASP's mean charges of an element differed by 0.01 e in the median, and by about 0.3 e at most, in perchlorates, where our DFT code's match a calculation with all the electrons."}, "notes": ["A Bader charge is not an oxidation state: in a salt it's usually smaller, and in an alloy it also counts how the atoms share the space.", "Our own script averages the atoms' charges, and gives any maximum of the density on a bond between two like atoms of a non-metal or metalloid to those atoms.", "Electrons between the atoms, as in an electride, count as an atom's unless the density has a maximum there.", "The values leave out spin–orbit coupling.", "The remaining notes are on the crystal's structure and ground state.", "r²SCAN can give a metal moments that are too large, or that the real one lacks, and can choose the wrong order."], "structure": {"cell": {"a": 3.863, "c": 3.78}, "sites": [["Mo", "1a", 0, 0, 0], ["Mn", "1c", 0.5, 0.5, 0], ["Ir", "2e", 0, 0.5, 0.5]], "relaxed_in": "r²SCAN", "starting_structure": "a calculated one from the Alexandria database"}, "values": {"mean_charges_e": {"Mo": 0.93, "Mn": 0.73, "Ir": -0.83}, "mean_basin_volumes_Å3": {"Mo": 12.6, "Mn": 9.8, "Ir": 17.0}}, "ground_state": {"method": "r²SCAN", "program": "our DFT code", "energy_above_hull_meV_per_atom": 128, "magnetic_order": "ferrimagnetic"}, "run_times": {"this_property": ["Our DFT code, r²SCAN single point with Bader charges (4 atoms, 3,456 k-points, spin-polarised): 91 s on 4 vCPUs (Intel Xeon)."]}}